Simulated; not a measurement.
{"formula": "AcAg2BSe4", "space_group": "I222", "property": "spin–orbit splittings at the band edges", "method": {"name": "r²SCAN with spin–orbit coupling", "program": "dft", "known_error": "In our tests on 11 semiconductors with no atom heavier than tellurium, r²SCAN's split-off energies were typically 5% under the measured ones (in Carrier and Wei, arXiv:cond-mat/0403409), while its gaps are usually too narrow, and its spin splittings have had only one test against measurement (Sakano et al., arXiv:1205.3005)."}, "notes": ["The bands, and so the gap, were made self-consistent with spin–orbit coupling, with no atom moved.", "Coordinates of k are in the reciprocal axes of the conventional cell.", "The remaining notes are on the crystal's structure and ground state.", "r²SCAN puts Cu's and Ag's filled d levels too high, so such a compound's gap is typically 0.6 to 1.1 eV too narrow, and can close."], "caution": "Some of these results are doubtful; see the notes after them.", "values": {"r²SCAN_gap_without_the_coupling_eV": 0.49, "r²SCAN_gap_with_the_coupling_eV": 0.49, "valence_top_at": "near k = (0.01, 0, 0.99)", "conduction_bottom_at": "near k = (0.01, 0, 0.99)", "valence_spin_splitting_meV": 1, "valence_spin_splitting_coefficient_α_eV_Å": 0.07, "conduction_spin_splitting_meV": 2, "conduction_spin_splitting_coefficient_α_eV_Å": 0.09}, "structure": {"cell": {"a": 6.872, "b": 6.948, "c": 7.723}, "sites": [["Ag", "4i", 0, 0, 0.2033], ["Ac", "2b", 0.5, 0, 0], ["B", "2d", 0, 0.5, 0], ["Se", "8k", 0.1799, 0.3259, 0.1482]], "relaxed_in": "r²SCAN", "starting_structure": "a calculated one from the Alexandria database"}, "ground_state": {"method": "r²SCAN", "program": "dft", "energy_above_hull_meV_per_atom": 21, "magnetic_order": "none"}, "notes_on_the_results": {"notes": ["r²SCAN's gap with the coupling, 0.49 eV, is well under HSE06's with spin–orbit coupling, 0.88, which can make the spin splittings many times too large.", "Without the coupling, neither edge is a threefold level that lies clear of the other bands, so no split-off energy is given.", "Spins at the valence edge: the band's two branches lie within 1 meV of each other. Near the zone-boundary point k = (0, 0, 1) they part by 2αk, with a linear coefficient α of 0.07 eV Å along [1 0 0], 0.06 along [0 1 0], and next to nothing at right angles to both. The spins point towards the point or away from it, in a radial pattern, one way where k lies along [1 0 0] and the other way where it lies across that. Their component along any one axis makes up at most 56% of their squared length, with each direction of k weighted by its splitting squared. Rashba's pattern makes up 0% of the spins' squared length, with the same weights.", "Spins at the conduction edge: the band's two branches lie 1.8 meV apart. The edge lies 0.009 Å⁻¹ from the zone-boundary point k = (0, 0, 1), where time reversal makes them meet, and under 1 meV lower than the band there. Near that point they part by 2αk, with a linear coefficient α of 0.09 eV Å along [0 1 0] and next to nothing across it. The spins keep mostly to one axis, along [0 1 0]. Their component along it makes up 93% of their squared length, with each direction of k weighted by its splitting squared. Rashba's pattern makes up 0% of the spins' squared length, with the same weights."]}, "run_times": {"this_property": ["r²SCAN+SOC single point with band energies (8 atoms, 96 k-points, with a search for the band edges over many further k-points): 2.3 min on 16 vCPUs (Intel Xeon)."]}}